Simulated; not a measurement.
{"formula": "CaGa2O4", "space_group": "Pbcm", "property": "orbital make-up of the electronic states", "method": {"name": "r²SCAN, with Löwdin's projections of the states", "program": "our DFT code", "known_error": "In our tests on 61 crystals, our DFT code and VASP agreed within 0.05 eV on a centre and 1 point on a share nine times in ten, but another choice of orbitals often changes a share by 10 to 60% of itself, and typically moves a centre by 0.1 eV, or by 0.3 for an early metal's d and 0.7 for a metal's p."}, "notes": ["Our DFT code projects the states on free atoms' orbitals, made orthogonal by Löwdin's method, and our own script averages over energy, so counts and shares are approximate.", "A shell's centre is the mean energy of the middle 80% of its filled states, over all its element's atoms, and its marks are the means around their 10% and 90% points. Its count includes its share of the bonds, so a formally empty shell has one too.", "What a shell has below the lowest energy that is counted, as in the 2s bands of N, O and F, is left out, so its count can be short.", "Energies are from the valence-band top, and states are counted down to −12 eV, or −17 for Ga 4s. A shell may have gaps between its marks, so its centre is a mean and needn't be a level. Weight in a distant band can pull a mark far out, and the centre too.", "The shares of the highest filled and the lowest empty state are means over any states that are degenerate with them. Those within 0.3 eV can differ, since a flatter band nearby can outweigh that state.", "The empty d shell of Ca is projected on for the shares, and not for the counts.", "The d shell of Ca is wide enough to take in part of the neighbours' states, so its weight in the filled states can be too high.", "The remaining notes are on the crystal's structure and ground state.", "The gap in r²SCAN is typically 20 to 30% too narrow, by our tests."], "caution": "Some of these results are doubtful; see the notes after them.", "structure": {"cell": {"a": 3.399, "b": 10.485, "c": 9.242}, "sites": [["Ca", "4d", 0.1665, 0.1495, 0.25], ["Ga", "8e", 0.48, 0.6135, 0.5722], ["O", "4c", 0.2242, 0.25, 0], ["O", "4d", 0.3057, 0.8253, 0.25], ["O", "8e", 0.2948, 0.5476, 0.1039]], "relaxed_in": "r²SCAN", "starting_structure": "a calculated one from the Alexandria database"}, "values": {"filled_shells": {"Ga 4s": {"electrons_per_atom": 0.5, "centre_eV": -5.04, "lower_mark_eV": -6.1, "upper_mark_eV": -3.4}, "Ga 4p": {"electrons_per_atom": 0.8, "centre_eV": -2.97, "lower_mark_eV": -4.6, "upper_mark_eV": -1.4}, "O 2p": {"electrons_per_atom": 5.0, "centre_eV": -1.85, "lower_mark_eV": -4.5, "upper_mark_eV": -0.4}}, "shares_within_0.3_eV_of_the_valence_band_top_percent": {"O 2p": 93, "Ca 3d": 3, "Ga 4p": 1, "the rest": 3}, "shares_within_0.3_eV_of_the_conduction_band_bottom_percent": {"Ga 4s": 34, "O 2p": 12, "Ga 4p": 4, "Ca 3d": 1, "the rest": 48}, "shares_of_the_highest_filled_state_percent": {"O 2p": 94, "Ga 4p": 2, "Ca 3d": 1, "the rest": 3}, "shares_of_the_lowest_empty_state_percent": {"Ga 4s": 35, "O 2p": 9, "Ga 4p": 3, "Ca 3d": 1, "the rest": 52}}, "ground_state": {"method": "r²SCAN", "program": "our DFT code", "energy_above_hull_meV_per_atom": 77, "magnetic_order": "none"}, "notes_on_the_results": {"notes": ["The rest of the states lies in shells that aren't named, such as most elements' outer s, or in no orbital, as between the atoms. At the conduction-band bottom it is so large that the named shells are a poor description. Most metals' empty p shells aren't projected on, so their neighbours' counts and shares take in part of that weight.", "The remaining notes are on the crystal's structure and ground state.", "The crystal lies 77 meV per atom above another structure of this formula, a measured one (COD 2002270) in space group Pna2_1."]}, "run_times": {"this_property": ["Our DFT code, r²SCAN single point with density of states, 2 runs (28 atoms, 72 k-points, 576-point k-mesh for the density of states): 33 to 38 s each on 16 vCPUs (AMD EPYC).", "Of these, the runs added for the analysis of the shells (methods run: r²SCAN) used 10 vCPU-minutes.", "Of these, the runs added for the analysis of the band edges (methods run: r²SCAN) used 8.8 vCPU-minutes.", "A calculation may also rest on runs that weren't added for it."]}}